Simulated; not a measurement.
{"formula": "Ti4Ta2Sn3C3", "space_group": "C2/c", "property": "relaxed structure and formation energy", "method": {"name": "r²SCAN", "program": "dft", "known_error": "On alloys and other crystals with few anions or none in our tests, it missed measured formation enthalpies by 0.05 eV per atom and volumes by 1.5% on average. Its competing phases and elements may have used any of our builds. Put on one zero, their energies agreed within 0.13 meV per atom in nine of ten, but about one magnetic run in fifty ended in another state."}, "notes": ["A learned potential took the relaxation's first steps, and DFT finished it. No distortion of lower symmetry was looked for, except any that an order of spins or orbitals brings, so the crystal may be unstable against one.", "The values with spin–orbit coupling rest on a further run, with no atom moved. All the others leave it out.", "The hull is built from a list of measured and predicted phases of these elements, in the same method. Most of those were relaxed by a learned potential and then loosely by DFT, which in a few left the potential's cell as it was.", "In our tests the cohesive energies of 22 transition metals missed by 0.4 eV per atom on average, and a compound carries its elements' errors in proportion.", "The states at the Fermi level are averaged over about 0.1 eV.", "A label such as Ti1 counts that element's sites, in the structure's order.", "Our list of phases has no other structure of this formula, so none was compared.", "r²SCAN puts grey tin, the reference for Sn, about 0.1 eV per atom too far below white tin, the metal (against the real difference in Mehl et al., arXiv:2010.07168). So a metal's formation energy can be about 0.1 eV too high for each Sn atom, as our fit to measured intermetallics also finds, with a wide scatter. That changes its energy above the hull only where elemental Sn is a competing phase."], "values": {"formation_energy_eV_per_atom": -0.682, "energy_above_hull_meV_per_atom": 26, "cohesive_energy_eV_per_atom": 6.29, "band_gap_eV": 0.0, "states_at_fermi_level_per_eV_per_atom": 0.49, "unenhanced_sommerfeld_coefficient_mJ_per_K2_per_mol_of_atoms": 1.15, "density_g_per_cm3": 8.69, "volume_Å3_per_atom": 15.06, "magnetic_order": "none", "formation_energy_with_spin_orbit_eV_per_atom": -0.681, "band_gap_with_spin_orbit_eV": 0.0, "states_at_fermi_level_with_spin_orbit_per_eV_per_atom": 0.47, "dimensions_of_bonding": 3, "is_polar": false, "nearest_neighbours_Å": {"Ta–C": 2.14, "Ti–C": 2.14, "Ti–Sn": 2.93}, "neighbours": {"Ti1 and Ti2": "3 C at 2.14 to 2.17 Å, 5 Ti at 2.93 to 3.21 Å, 3 Sn at 2.93 to 2.95 Å and 4 Ta at 2.95 to 3.21 Å", "Ta": "3 C (1 at 2.14 and 2 at 2.17 Å), 8 Ti at 2.95 to 3.21 Å, 1 Ta at 2.96 Å and 3 Sn (2 at 2.96 and 1 at 2.97 Å)", "Sn1 and Sn2": "4 Ti at 2.93 to 2.95 Å, 2 Ta at 2.96 to 2.97 Å and 6 Sn at 3.15 to 3.19 Å [anticuboctahedron]", "C1": "2 Ta at 2.14 Å and 4 Ti at 2.17 Å [CTa₂Ti₄ octahedron, angles 85 to 95°]", "C2": "4 Ti (2 at 2.14 and 2 at 2.17 Å) and 2 Ta at 2.17 Å [CTi₄Ta₂ octahedron, angles 85 to 95°]"}, "lowest_mixture_of_other_formulas": [{"formula": "Ti2SnC", "space_group": "P6_3/mmc", "share_of_atoms": 0.667, "formation_energy_eV_per_atom": -0.8, "structure_is_from": "the Materials Project"}, {"formula": "Ta2C", "space_group": "P-3m1", "share_of_atoms": 0.25, "formation_energy_eV_per_atom": -0.698, "structure_is_from": "the Materials Project"}, {"formula": "Sn", "share_of_atoms": 0.083}], "energy_above_that_mixture_meV_per_atom": 26}, "structure": {"cell": {"a": 9.492, "b": 5.489, "c": 14.225, "beta": 102.81}, "sites": [["Ti", "8f", 0.1109, 0.0789, 0.0834], ["Ti", "8f", 0.2203, 0.0853, 0.4166], ["Ta", "8f", 0.0579, 0.4149, 0.9174], ["Sn", "4e", 0, 0.919, 0.25], ["Sn", "8f", 0.1676, 0.4155, 0.2493], ["C", "4c", 0.25, 0.25, 0], ["C", "8f", 0.0837, 0.2488, 0.5]], "relaxed_in": "r²SCAN", "before_relaxation": {"source": "a calculated one from the Open Quantum Materials Database", "space_group": "C2/c", "cell": {"a": 9.528, "b": 5.499, "c": 14.302, "beta": 102.82}, "sites": [["Ti", "8f", 0.1109, 0.0793, 0.0831], ["Ti", "8f", 0.2203, 0.0859, 0.4168], ["Ta", "8f", 0.0581, 0.4147, 0.9175], ["Sn", "4e", 0, 0.9203, 0.25], ["Sn", "8f", 0.1681, 0.4155, 0.2493], ["C", "4c", 0.25, 0.25, 0], ["C", "8f", 0.0834, 0.2494, 0.5]]}}, "notes_on_the_results": {"notes": ["Through its 3 C, each Ti shares edges with 2 Ti and 1 Ta, and corners with 5 Ti (Ti–C–Ti 94 to 180°) and 4 Ta. Through its 3 C, Ta shares edges with 2 Ti and 1 Ta, and corners with 8 Ti and 1 Ta (Ta–C–Ta 180°). That count leaves out Sn.", "The formation energy is relative to ω-Ti (lower in r²SCAN than its usual form), bcc Ta, grey Sn and graphite.", "The relaxed crystal is itself among the listed phases, one from OQMD.", "No lower state came from starting with parallel or opposed spins."]}, "run_times": {"relaxation_and_ground_state": ["The learned potential PET-MAD, first guess at the structure, which DFT may not use (24 atoms): 16 s on 4 vCPUs (Intel Xeon).", "r²SCAN single point, 12 runs: from 8 s (24 atoms, 96 k-points, light settings) to 35 s (48 atoms, 48 k-points, spin-polarised, light settings) on 16 vCPUs (AMD EPYC), summing to 3.8 min.", "r²SCAN relaxation (24 atoms, 120 k-points, 6 steps): 17 s on 16 vCPUs (AMD EPYC).", "r²SCAN single point with band energies (24 atoms, 147 k-points, bands at 164 k-points): 40 s on 16 vCPUs (AMD EPYC).", "r²SCAN single point with density of states (24 atoms, 54 k-points, 432-point k-mesh for the density of states): 25 s on 16 vCPUs (AMD EPYC).", "r²SCAN+SOC single point with density of states (24 atoms, 54 k-points, 432-point k-mesh for the density of states): 96 s on 16 vCPUs (AMD EPYC).", "Together these used 1.8 vCPU-hours."]}}